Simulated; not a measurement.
{"series": "Responses to fields and strains: Al0.75Sc0.25N with n Ca on cation sites and n Zr on cation sites, in a cell of 48 formula units, stress-free", "what_changes": "the number n", "about": "These values are gathered from the members' own records, and the series may have further members that aren't given here. A pair of members is compared in the methods that have both. The methods disagree on it if two put it in opposite orders, each by more than any stated margin, and it's otherwise too close to tell if one is within that margin. Signs are counted likewise. A percentage is null where the mean size is within the margin. Agreement between methods doesn't show that they're right.", "quantities": [{"quantity": "the wurtzite phase's static permittivity along c", "methods_and_checks": ["DFT, for one domain at 0 K, from structures that the learned potential PET-MAD proposed. Each functional has its own relaxations. Against measurements, the static permittivity of stress-free cells in r²SCAN+rVV10 had errors of −35 to +15% (9 values) in AlN and its alloys."], "members": [{"member": "n = 0 (Al36Sc12N48)", "r²SCAN+rVV10": 11.97, "r²SCAN": 11.98, "PBEsol": 12.8, "LDA": 12.58, "HSE06": 11.86}, {"member": "n = 1 (Al34Sc12ZrCaN48)", "r²SCAN+rVV10": 12.41, "r²SCAN": 12.44, "PBEsol": 13.3, "LDA": 13.08, "HSE06": 12.3}, {"member": "n = 2 (Al32Sc12Zr2Ca2N48)", "r²SCAN+rVV10": 13.05, "r²SCAN": 13.08, "PBEsol": 14.02, "LDA": 13.79, "HSE06": 12.93}, {"member": "n = 4 (Al28Sc12Zr4Ca4N48)", "r²SCAN+rVV10": 14.58, "r²SCAN": 14.55, "PBEsol": 15.92, "LDA": 15.85, "HSE06": 14.47}], "agreement": {"margin": 0.05, "all methods": {"on_each_member's_sign": {"agree": 4, "disagree": 0}, "on_each_pair's_order": {"agree": 6, "disagree": 0}}, "r²SCAN against r²SCAN+rVV10": {"on_each_member's_sign": {"agree": 4, "disagree": 0}, "on_each_pair's_order": {"agree": 6, "disagree": 0}, "mean_difference": 0.01, "mean_absolute_difference_as_percent_of_the_mean_size": 0.2, "mean_absolute_difference_in_changes_between_members_as_percent_of_their_mean_size": 2.4}, "PBEsol against r²SCAN+rVV10": {"on_each_member's_sign": {"agree": 4, "disagree": 0}, "on_each_pair's_order": {"agree": 6, "disagree": 0}, "mean_difference": 1.01, "mean_absolute_difference_as_percent_of_the_mean_size": 7.7, "mean_absolute_difference_in_changes_between_members_as_percent_of_their_mean_size": 19.0}, "LDA against r²SCAN+rVV10": {"on_each_member's_sign": {"agree": 4, "disagree": 0}, "on_each_pair's_order": {"agree": 6, "disagree": 0}, "mean_difference": 0.822, "mean_absolute_difference_as_percent_of_the_mean_size": 6.3, "mean_absolute_difference_in_changes_between_members_as_percent_of_their_mean_size": 24.2}, "HSE06 against r²SCAN+rVV10": {"on_each_member's_sign": {"agree": 4, "disagree": 0}, "on_each_pair's_order": {"agree": 6, "disagree": 0}, "mean_difference": -0.113, "mean_absolute_difference_as_percent_of_the_mean_size": 0.9, "mean_absolute_difference_in_changes_between_members_as_percent_of_their_mean_size": 0.4}}}, {"quantity": "the wurtzite phase's e33, in C/m²", "methods_and_checks": ["DFT, for one domain at 0 K, from structures that the learned potential PET-MAD proposed. Each functional has its own relaxations. Against measurements, the constants e of stress-free cells in r²SCAN+rVV10 had errors of −13 to +24% (14 values) in AlN and its alloys."], "members": [{"member": "n = 0 (Al36Sc12N48)", "r²SCAN+rVV10": 2.25, "r²SCAN": 2.17, "PBEsol": 2.36, "LDA": 2.49, "HSE06": 2.27}, {"member": "n = 1 (Al34Sc12ZrCaN48)", "r²SCAN+rVV10": 2.22, "r²SCAN": 2.15, "PBEsol": 2.35, "LDA": 2.48, "HSE06": 2.24}, {"member": "n = 2 (Al32Sc12Zr2Ca2N48)", "r²SCAN+rVV10": 2.31, "r²SCAN": 2.23, "PBEsol": 2.47, "LDA": 2.59, "HSE06": 2.32}, {"member": "n = 4 (Al28Sc12Zr4Ca4N48)", "r²SCAN+rVV10": 2.63, "r²SCAN": 2.53, "PBEsol": 2.88, "LDA": 3.08, "HSE06": 2.65}], "agreement": {"margin": 0.015, "all methods": {"on_each_member's_sign": {"agree": 4, "disagree": 0}, "on_each_pair's_order": {"agree": 5, "disagree": 0, "too_close_to_tell": 1}}, "r²SCAN against r²SCAN+rVV10": {"on_each_member's_sign": {"agree": 4, "disagree": 0}, "on_each_pair's_order": {"agree": 6, "disagree": 0}, "mean_difference": -0.0825, "mean_absolute_difference_as_percent_of_the_mean_size": 3.5, "mean_absolute_difference_in_changes_between_members_as_percent_of_their_mean_size": 7.0}, "PBEsol against r²SCAN+rVV10": {"on_each_member's_sign": {"agree": 4, "disagree": 0}, "on_each_pair's_order": {"agree": 5, "disagree": 0, "too_close_to_tell": 1}, "mean_difference": 0.162, "mean_absolute_difference_as_percent_of_the_mean_size": 6.9, "mean_absolute_difference_in_changes_between_members_as_percent_of_their_mean_size": 34.9}, "LDA against r²SCAN+rVV10": {"on_each_member's_sign": {"agree": 4, "disagree": 0}, "on_each_pair's_order": {"agree": 5, "disagree": 0, "too_close_to_tell": 1}, "mean_difference": 0.307, "mean_absolute_difference_as_percent_of_the_mean_size": 13.1, "mean_absolute_difference_in_changes_between_members_as_percent_of_their_mean_size": 50.4}, "HSE06 against r²SCAN+rVV10": {"on_each_member's_sign": {"agree": 4, "disagree": 0}, "on_each_pair's_order": {"agree": 6, "disagree": 0}, "mean_difference": 0.0175, "mean_absolute_difference_as_percent_of_the_mean_size": 0.7, "mean_absolute_difference_in_changes_between_members_as_percent_of_their_mean_size": 2.3}}}, {"quantity": "the wurtzite phase's d33 with its plane clamped, in pm/V", "methods_and_checks": ["DFT, for one domain at 0 K, from structures that the learned potential PET-MAD proposed. Each functional has its own relaxations. Against measurements, the constants d of stress-free cells in r²SCAN+rVV10 had errors of −22 to +28% (9 values) in AlN and its alloys."], "members": [{"member": "n = 0 (Al36Sc12N48)", "r²SCAN+rVV10": 9.06, "r²SCAN": 8.66, "PBEsol": 10.55, "LDA": 10.84, "HSE06": 9.2}, {"member": "n = 1 (Al34Sc12ZrCaN48)", "r²SCAN+rVV10": 9.17, "r²SCAN": 8.82, "PBEsol": 10.84, "LDA": 11.11, "HSE06": 9.35}, {"member": "n = 2 (Al32Sc12Zr2Ca2N48)", "r²SCAN+rVV10": 10.19, "r²SCAN": 9.79, "PBEsol": 12.22, "LDA": 12.51, "HSE06": 10.36}, {"member": "n = 4 (Al28Sc12Zr4Ca4N48)", "r²SCAN+rVV10": 13.85, "r²SCAN": 13.2, "PBEsol": 17.52, "LDA": 18.51, "HSE06": 14.13}], "agreement": {"margin": 0.05, "all methods": {"on_each_member's_sign": {"agree": 4, "disagree": 0}, "on_each_pair's_order": {"agree": 6, "disagree": 0}}, "r²SCAN against r²SCAN+rVV10": {"on_each_member's_sign": {"agree": 4, "disagree": 0}, "on_each_pair's_order": {"agree": 6, "disagree": 0}, "mean_difference": -0.45, "mean_absolute_difference_as_percent_of_the_mean_size": 4.3, "mean_absolute_difference_in_changes_between_members_as_percent_of_their_mean_size": 5.8}, "PBEsol against r²SCAN+rVV10": {"on_each_member's_sign": {"agree": 4, "disagree": 0}, "on_each_pair's_order": {"agree": 6, "disagree": 0}, "mean_difference": 2.22, "mean_absolute_difference_as_percent_of_the_mean_size": 21.0, "mean_absolute_difference_in_changes_between_members_as_percent_of_their_mean_size": 44.8}, "LDA against r²SCAN+rVV10": {"on_each_member's_sign": {"agree": 4, "disagree": 0}, "on_each_pair's_order": {"agree": 6, "disagree": 0}, "mean_difference": 2.68, "mean_absolute_difference_as_percent_of_the_mean_size": 25.3, "mean_absolute_difference_in_changes_between_members_as_percent_of_their_mean_size": 58.6}, "HSE06 against r²SCAN+rVV10": {"on_each_member's_sign": {"agree": 4, "disagree": 0}, "on_each_pair's_order": {"agree": 6, "disagree": 0}, "mean_difference": 0.192, "mean_absolute_difference_as_percent_of_the_mean_size": 1.8, "mean_absolute_difference_in_changes_between_members_as_percent_of_their_mean_size": 2.8}}}, {"quantity": "the wurtzite phase's thickness coupling kt², in %", "methods_and_checks": ["DFT, for one domain at 0 K, from structures that the learned potential PET-MAD proposed. Each functional has its own relaxations. Against measurements, the coupling of stress-free cells in r²SCAN+rVV10 had errors of −4 to +94% (7 values) in AlN and its alloys."], "members": [{"member": "n = 0 (Al36Sc12N48)", "r²SCAN+rVV10": 16.1, "r²SCAN": 15.0, "PBEsol": 18.0, "LDA": 19.5, "HSE06": 16.6}, {"member": "n = 1 (Al34Sc12ZrCaN48)", "r²SCAN+rVV10": 15.6, "r²SCAN": 14.7, "PBEsol": 17.8, "LDA": 19.2, "HSE06": 16.1}, {"member": "n = 2 (Al32Sc12Zr2Ca2N48)", "r²SCAN+rVV10": 16.9, "r²SCAN": 15.9, "PBEsol": 19.5, "LDA": 21.0, "HSE06": 17.4}, {"member": "n = 4 (Al28Sc12Zr4Ca4N48)", "r²SCAN+rVV10": 22.0, "r²SCAN": 20.6, "PBEsol": 26.4, "LDA": 28.9, "HSE06": 22.6}], "agreement": {"margin": 0.15, "all methods": {"on_each_member's_sign": {"agree": 4, "disagree": 0}, "on_each_pair's_order": {"agree": 6, "disagree": 0}}, "r²SCAN against r²SCAN+rVV10": {"on_each_member's_sign": {"agree": 4, "disagree": 0}, "on_each_pair's_order": {"agree": 6, "disagree": 0}, "mean_difference": -1.1, "mean_absolute_difference_as_percent_of_the_mean_size": 6.2, "mean_absolute_difference_in_changes_between_members_as_percent_of_their_mean_size": 8.0}, "PBEsol against r²SCAN+rVV10": {"on_each_member's_sign": {"agree": 4, "disagree": 0}, "on_each_pair's_order": {"agree": 6, "disagree": 0}, "mean_difference": 2.77, "mean_absolute_difference_as_percent_of_the_mean_size": 15.7, "mean_absolute_difference_in_changes_between_members_as_percent_of_their_mean_size": 39.5}, "LDA against r²SCAN+rVV10": {"on_each_member's_sign": {"agree": 4, "disagree": 0}, "on_each_pair's_order": {"agree": 6, "disagree": 0}, "mean_difference": 4.5, "mean_absolute_difference_as_percent_of_the_mean_size": 25.5, "mean_absolute_difference_in_changes_between_members_as_percent_of_their_mean_size": 55.0}, "HSE06 against r²SCAN+rVV10": {"on_each_member's_sign": {"agree": 4, "disagree": 0}, "on_each_pair's_order": {"agree": 6, "disagree": 0}, "mean_difference": 0.525, "mean_absolute_difference_as_percent_of_the_mean_size": 3.0, "mean_absolute_difference_in_changes_between_members_as_percent_of_their_mean_size": 1.5}}}, {"quantity": "the wurtzite phase's C33, in GPa", "methods_and_checks": ["DFT, for one domain at 0 K, from structures that the learned potential PET-MAD proposed. Each functional has its own relaxations. Against measurements, the stiffness of stress-free cells in r²SCAN+rVV10 had errors of −16 to +14% (19 values) in AlN and its alloys."], "members": [{"member": "n = 0 (Al36Sc12N48)", "r²SCAN+rVV10": 248.0, "r²SCAN": 251.0, "PBEsol": 224.0, "LDA": 230.0, "HSE06": 246.0}, {"member": "n = 1 (Al34Sc12ZrCaN48)", "r²SCAN+rVV10": 242.0, "r²SCAN": 243.0, "PBEsol": 217.0, "LDA": 223.0, "HSE06": 240.0}, {"member": "n = 2 (Al32Sc12Zr2Ca2N48)", "r²SCAN+rVV10": 226.0, "r²SCAN": 228.0, "PBEsol": 202.0, "LDA": 207.0, "HSE06": 224.0}, {"member": "n = 4 (Al28Sc12Zr4Ca4N48)", "r²SCAN+rVV10": 190.0, "r²SCAN": 192.0, "PBEsol": 164.0, "LDA": 166.0, "HSE06": 188.0}], "agreement": {"margin": 1.5, "all methods": {"on_each_member's_sign": {"agree": 4, "disagree": 0}, "on_each_pair's_order": {"agree": 6, "disagree": 0}}, "r²SCAN against r²SCAN+rVV10": {"on_each_member's_sign": {"agree": 4, "disagree": 0}, "on_each_pair's_order": {"agree": 6, "disagree": 0}, "mean_difference": 2.0, "mean_absolute_difference_as_percent_of_the_mean_size": 0.9, "mean_absolute_difference_in_changes_between_members_as_percent_of_their_mean_size": 3.2}, "PBEsol against r²SCAN+rVV10": {"on_each_member's_sign": {"agree": 4, "disagree": 0}, "on_each_pair's_order": {"agree": 6, "disagree": 0}, "mean_difference": -24.8, "mean_absolute_difference_as_percent_of_the_mean_size": 10.9, "mean_absolute_difference_in_changes_between_members_as_percent_of_their_mean_size": 3.7}, "LDA against r²SCAN+rVV10": {"on_each_member's_sign": {"agree": 4, "disagree": 0}, "on_each_pair's_order": {"agree": 6, "disagree": 0}, "mean_difference": -20.0, "mean_absolute_difference_as_percent_of_the_mean_size": 8.8, "mean_absolute_difference_in_changes_between_members_as_percent_of_their_mean_size": 9.5}, "HSE06 against r²SCAN+rVV10": {"on_each_member's_sign": {"agree": 4, "disagree": 0}, "on_each_pair's_order": {"agree": 6, "disagree": 0}, "mean_difference": -2.0, "mean_absolute_difference_as_percent_of_the_mean_size": 0.9, "mean_absolute_difference_in_changes_between_members_as_percent_of_their_mean_size": 0.0}}}]}